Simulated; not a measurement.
{"formula": "Fe3SnC", "space_group": "Pm-3m", "property": "electron–phonon coupling and superconductivity", "method": {"name": "An attempt at harmonic phonons and their coupling to the electrons by linear response in r²SCAN, without spin–orbit coupling, and then at the isotropic Eliashberg equations, with an assumed μ* of 0.13, the conventional value (arXiv:cond-mat/9604124), which we take at the phonons' root mean square energy", "program": "dft", "known_error": "In our tests on 39 superconductors it gave 0.3 to 5.5 times the measured transition temperature, and typically 1.3 times, on 20 its λ was typically 1.5 times the value inferred from experiment, and a few metals that hardly superconduct, or don't, got transitions of up to 12 K."}, "notes": ["The remaining notes are on the crystal's structure and ground state.", "r²SCAN puts the magnetic metals Cr, Fe and Co too low in energy beside many of their compounds, so one that has been made can seem unstable, most of all where that element is among its competing phases. r²SCAN puts grey tin, the reference for Sn, about 0.1 eV per atom too far below white tin, the metal (against the real difference in Mehl et al., arXiv:2010.07168). So a metal's formation energy can be about 0.1 eV too high for each Sn atom, as our fit to measured intermetallics also finds, with a wide scatter. That changes its energy above the hull only where elemental Sn is a competing phase.", "r²SCAN can give a metal moments that are too large, or that the real one lacks, and can choose the wrong order."], "caution": "Some of these results are doubtful; see the notes after them.", "values": {"electron_phonon_coupling_lambda": null, "superconducting_temperature_K": null}, "structure": {"cell": {"a": 3.929}, "sites": [["Fe", "3c", 0, 0.5, 0.5], ["Sn", "1a", 0, 0, 0], ["C", "1b", 0.5, 0.5, 0.5]], "relaxed_in": "r²SCAN", "starting_structure": "a calculated one from the Materials Project"}, "ground_state": {"method": "r²SCAN", "program": "dft", "energy_above_hull_meV_per_atom": 172, "magnetic_order": "antiferromagnetic"}, "notes_on_the_results": {"notes": ["No value is given. The ground state has moments, which a run in PBEsol didn't keep, and this calculation is of the crystal without them.", "The run's numbers follow all the same. They may be far off.", "The DFT code relaxed the crystal again in r²SCAN, where its volume is 10.0% smaller. Linear response gave its harmonic phonons and their coupling to the electrons, on a mesh that stands for a supercell 13 Å wide. The electrons' smearing of 0.4 eV, with which the phonons were calculated, can hide a weak charge-density wave. For the sums over the Fermi surface, the phonons and their coupling were interpolated onto a much denser mesh.", "Coupling: λ = 0.16, with 0.48 states per eV per atom at r²SCAN's Fermi level. The phonons that couple have a logarithmic mean of 28.5 meV and a root mean square of 33.5 meV, so λ⟨ω²⟩ = 185 meV². That product goes inversely as the mass of the atoms that move, so it weighs light atoms most, and compares the strength of scattering only between crystals of like masses. The highest phonon is 92.6 meV.", "Phonons under 29.4 meV give half of λ. By wavevector, the 45% of the zone that couples most strongly gives half. The three lowest of the 15 branches give 14%. By the atoms that move, Fe gives 0.13, Sn gives 0.03 and C gives 0.01.", "Transition: the isotropic Eliashberg equations give none down to 0.1 K with an assumed repulsion of μ* = 0.13, or even 0.10.", "The coupling makes the electrons 1 + λ = 1.16 times as heavy, and with that their heat capacity over the temperature is γ = 6.64 mJ/(mol K²) per formula unit. The bands alone give a plasma energy of E = 3.1 eV and a Fermi speed of v = 0.29 × 10⁶ m/s, in the mean over directions. With no isotropic transition, no gap, penetration depth or coherence length is given.", "With an eighth of the points on the mesh for the Fermi surface, λ comes out within 1%. The full mesh's density of states is within 3% of the converged one. The phonons' own mesh wasn't refined.", "The remaining notes are on the crystal's structure and ground state.", "In its magnetic order, a distortion strains the crystal by up to 2.7%, which is averaged out in the structure that is given."]}, "run_times": {"this_property": ["r²SCAN single point, 2 runs (5 atoms): 4 s (128 k-points) and 6 s (1,458 k-points) on 4 vCPUs (AMD EPYC).", "r²SCAN relaxation (5 atoms, 686 k-points, 5 steps): 9 s on 4 vCPUs (AMD EPYC).", "r²SCAN DFPT electron–phonon coupling with its ground state, Boltzmann resistivity and Eliashberg equations (5 atoms, 864 k-points, 32-point q-mesh, 16,384-point fine k- and q-mesh): 9.1 min on 16 vCPUs (AMD EPYC).", "Together these used 2.5 vCPU-hours."]}}